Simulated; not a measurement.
{"step": "Ru(acac)2(CO)2* → Ru(acac)2(CO)* + CO*", "covered_by": "acac*, 3 in the cell, or 1.9 a nm²", "abbreviations": {"acac": "acetylacetonate, C5H7O2"}, "face": "RuAl(100)", "about": "Part of a network of reactions for the thermal atomic layer deposition of RuAl on itself. The slab was cut from the crystal at rev-vdW-DF2's lattice (a = 2.993 Å), and is 8.8 Å thick, with its lowest 57% of atoms held and Al outermost. In rev-vdW-DF2 it had the lowest surface energy of 8 endings of 5 low-index faces that aren't polar, each in its smallest cell, at chemical potentials midway between those of the film's equilibria with its two neighbouring solids. In rev-vdW-DF2's tests of this slab with Cl, CO and an adatom, a finer k-mesh than the energies' moved an energy of adsorption by up to 0.02 eV (0.9%), a wider cell (where the site was the same) by 0.02 eV (0.9%), and more held layers by 0.02 eV (1.2%), where the percentages are of those energies' mean size.", "method": "Plane-wave PAW DFT in our DFT code. rev-vdW-DF2 made the structures and vibrations, from starts that learned potentials proposed, and r²SCAN+rVV10, optB88-vdW and RPBE are single points on those structures. optB88-vdW is close kin to rev-vdW-DF2, so their agreement shows little. RPBE has no dispersion, so it binds large fragments too weakly, to the slab and to each other. A star marks what is adsorbed. Energies are electronic, with no zero-point energy unless they say so. PET-MAD ran with D3 dispersion. The slab is Al72Ru54, with its lowest 72 atoms held, in a cell of 1.61 nm² by 30 Å, with a dipole correction. Its k-mesh is 2×2 shifted for structures and 3×3 for energies, which are extrapolated from a Gaussian smearing of 0.2 eV. Each energy had a search for lower electronic states. rev-vdW-DF2's also tested for a magnet, and the other methods have spin only where it found one. In a bond or a structure the slab's atoms are marked (s) and the layer's (l), and z is from the slab's highest atom under the layer alone. Atoms count as bonded within 1.22 times the sum of their covalent radii plus 0.1 Å, and hollows of different stacking aren't told apart. Wavenumbers are with the slab held still, so by the reduced mass the stretch of a bond to one of its atoms is too low, by up to about half where that atom is much the lighter. The layer is held still too, so the stretch of a heavy atom's bond to one of its light atoms can be several times too low. The layer's copies are spectators, and whatever the equation names is added to them. Every structure has that same count, which stay whole on the slab but are arranged anew, and its energy is taken against the layer alone, as its own search arranged it, which needn't be the lowest way. What is added can squeeze the spectators into the rest of a small cell, which can cost more than on a wide face at this coverage. Only a metal atom that is added, bare or in a complex, may bond to spectators, and not if one of its ligands is their like. Any other bond to one counts as another species, and so as another step. Whether such a layer would form, or last at a process's temperature, isn't tested here. Each reactant and product is at its lowest found, in a cell of its own with the whole layer. But Ru(acac)2(CO)2* was sought by landing the free molecule, so a lower form may lie behind a barrier. A path may pass through such a form, and the values still count from the given one.", "the_layer_alone_in_rev-vdW-DF2": {"copies_by_their_bonds": {"O to 1 Al (×2)": 3}}, "search": "The learned potential PET-MAD began 18 scans and 40 guesses with the bonds half made, tried tops in 112 further arrangements of the spectators, and refined the lowest. A further search put DFT's top on the clean face among the spectators. DFT tried only the lowest few paths, and a lower one may exist. Moves between sites, of the spectators too, are taken to be faster than the step.", "known_errors": ["Against 15 barriers of small molecules on Ru, Rh, Ir and NiAl, derived from measurements (three are those of functionals that match molecular beams, one of them RPBE), the mean absolute error was 0.41 eV (46% of the mean size) in rev-vdW-DF2, 0.50 (55%) in r²SCAN+rVV10, 0.35 (39%) in optB88-vdW and 0.16 (18%) in RPBE. On average rev-vdW-DF2 put the 7 from the gas 0.56 eV (77%) too low, the 5 splittings on the surface 0.29 eV (31%) too low and the 3 recombinations 0.28 eV (22%) too high. In rev-vdW-DF2, 29 differences between them of over 0.2 eV (0.87 on average) were 58% off, and 86% had the right sign. So rev-vdW-DF2 missed our pass mark (0.2 eV and 25%, with differences under 50% off and 85% right in sign). RPBE met it. Trends between faces are barely tested. No measured case had a halogen, a precursor or a large ligand, or was on Mo or a silicide.", "In all 26 whole reactions that were checked against tabulated enthalpies (of metal halides, carbonyls and RuO₄), all four methods put the way from the gaseous precursor to the film too far uphill, by a mean 1.6 to 1.9 eV a molecule (47% to 57% of the mean size). Their spread doesn't show this error, and how it's shared among the steps is unknown.", "That check is of clean faces. Among spectators only two values were checked, water's binding among O on Ru and CO's barrier to burning among O on Rh (with 0.44 of a layer, against the measured 0.5), and the mean absolute error was 0.18 eV (20% of the mean size) in rev-vdW-DF2, 0.33 (37%) in r²SCAN+rVV10, 0.18 (21%) in optB88-vdW and 0.27 (30%) in RPBE. These are too few for a pass.", "A lower arrangement may exist. A fragment that is no step's reactant has seldom had such a start.", "Of 161 random states and tops on covered faces, a search twice as long from another seed found one lower by over 0.1 eV for 29 (18%), by 1.12 eV at most, and only a higher one for 25. It found one for 1 of the 2 that had none.", "In 14 random cases with no spin in the narrower cells, VASP's r²SCAN+rVV10 gave the saddles' heights over their two ends within 0.008 eV of this program's on average (1.0% of their mean size), and 0.04 eV at worst."], "outcome": "The top is a saddle that was converged on DFT's forces, with a negative curvature along its mode. DFT relaxations from its two sides gave the structures before and after it. Those could stop at 0.05 eV/Å, so either may be a shelf and no true minimum.", "top_above_the_reactants_eV": {"covered": {"rev-vdW-DF2": 1.23, "r²SCAN+rVV10": 1.21, "optB88-vdW": 1.27, "RPBE": 1.36, "range": "0.15 eV, 12% of their mean size (0.06 eV without RPBE)"}, "clean": {"rev-vdW-DF2": 0.93, "r²SCAN+rVV10": 0.96, "optB88-vdW": 0.9, "RPBE": 1.18}}, "top_above_the_free_molecule_eV": {"covered": {"rev-vdW-DF2": -2.63, "r²SCAN+rVV10": -2.58, "optB88-vdW": -3.09, "RPBE": 1.11, "range": "4.20 eV, 179% of their mean size (0.51 eV without RPBE)", "signs": "differ, but only by RPBE's"}, "clean": {"rev-vdW-DF2": -3.58, "r²SCAN+rVV10": -3.5, "optB88-vdW": -3.96, "RPBE": -1.02}}, "rise_of_the_top_from_the_clean_face_eV": {"rev-vdW-DF2": 0.95, "r²SCAN+rVV10": 0.91, "optB88-vdW": 0.87, "RPBE": 2.13, "range": "1.26 eV, 104% of their mean size (0.08 eV without RPBE)", "signs": "agree"}, "rates": {"about": "By transition-state theory, at kT/h over the highest in free energy of the top and the two sides, with no tunnelling, diffusion or count of equivalent paths. Where two fragments meet, a constant is per site, and is to be multiplied by both coverages. The adsorbate's atoms vibrate harmonically on a rigid slab, with imaginary modes and those under 50 cm⁻¹ raised to that, which understates the entropy of what is loosely bound. They leave out the layer's own vibrations and the entropy of its arrangements. The products apart have no energy here, so no rise to them is counted.", "°C": [200, 300, 400], "forward": {"rev-vdW-DF2_zero_point_change_to_the_top_eV": -0.05, "rev-vdW-DF2_prefactor_over_the_top_at_300_°C_per_s": "3.2e+12", "log10_rate_constant_per_s": {"rev-vdW-DF2": [-0.1, 2.1, 3.7], "r²SCAN+rVV10": [0.1, 2.3, 3.9], "optB88-vdW": [-0.4, 1.8, 3.5], "RPBE": [-1.4, 1.0, 2.8], "range": [1.5, 1.3, 1.1], "range_without_RPBE": [0.5, 0.5, 0.4]}}, "from_the_gas": {"about": "Of an ideal gas that is trapped at every collision, and then either leaves or takes this step, on 15 sites a nm². It assumes a free way to where the path begins, which may be a ready hole in the layer, so the real chance may be orders of magnitude lower.", "collisions_per_site_and_s_at_10_Pa": [4300.0, 3900.0, 3600.0], "log10_chance_per_collision_if_the_way_in_is_free": {"rev-vdW-DF2": [0.0, 0.0, 0.0], "r²SCAN+rVV10": [0.0, 0.0, 0.0], "optB88-vdW": [0.0, 0.0, 0.0], "RPBE": [-20.2, -18.3, -16.9], "range": [20.2, 18.3, 16.9], "range_without_RPBE": [0.0, 0.0, 0.0]}}}, "in_rev-vdW-DF2": {"apart": {"Ru(acac)2(CO)2*": "O to 1 Al (×4); C to 1 Al"}, "along_the_path": {"before": {"eV_against_the_top_on_the_structures_mesh": -1.23, "parting_Ru1–C32_Å": 1.83, "bonded": "O to 1 Al (×4); C to 1 Al"}, "top": {"eV_against_the_top_on_the_structures_mesh": 0.0, "parting_Ru1–C32_Å": 2.57, "bonded": "O to 1 Al (×4); C to 1 Al (×2)"}, "after": {"eV_against_the_top_on_the_structures_mesh": -0.3, "parting_Ru1–C32_Å": 5.0, "bonded": "O to 1 Al (×4); C to 1 Al"}}, "at_the_top": {"bonds_to_the_slab_Å": {"O7–Al(s)": [1.86], "C8–Al(s)": [2.53], "O15–Al(s)": [1.86], "O21–Al(s)": [1.81], "C22–Al(s)": [2.27], "O29–Al(s)": [1.85]}, "own_bonds_Å": {"Ru1–C6": 2.14, "C2–C6": 1.5, "Ru1–O7": 2.26, "C6–O7": 1.4, "C6–C8": 1.48, "C8–C10": 1.4, "C10–C11": 1.5, "C10–O15": 1.31, "Ru1–C20": 2.24, "C16–C20": 1.51, "C20–O21": 1.35, "Ru1–C22": 2.24, "C20–C22": 1.48, "Ru1–C24": 2.1, "C22–C24": 1.49, "C24–C25": 1.5, "C24–O29": 1.37, "Ru1–C30": 1.82, "C30–O31": 1.18, "C32–O33": 1.16}, "bader_charge_e": -3.53, "bader_charges_e": {"Ru1": 0.69, "C2": 0.04, "C6": 0.42, "O7": -1.27, "C8": -0.31, "C10": 0.69, "C11": 0.02, "O15": -1.32, "C16": 0.04, "C20": 0.55, "O21": -1.33, "C22": -0.51, "C24": 0.49, "C25": 0.04, "O29": -1.31, "C30": 0.81, "O31": -1.15, "C32": 0.98, "O33": -1.16}, "work_function_eV": {"the_layer_alone": 2.74, "with_it": 3.73}, "wavenumbers_cm-1": "132i 36 51 65 76 86 97 119 122 134 137 143 149 157 177 183 188 201 222 226 235 241 245 266 274 282 291 303 306 315 340 369 383 394 438 476 491 512 520 525 544 559 570 578 590 591 610 749 772 834 880 893 939 966 981 993 1001 1005 1006 1015 1023 1118 1124 1194 1237 1244 1248 1297 1328 1334 1346 1350 1364 1384 1409 1411 1418 1419 1422 1427 1429 1433 1492 1873 1937 2562 2891 2892 2910 2916 2941 2995 2997 3002 3004 3037 3041 3050 3056", "to_the_nearest_spectators_Å": ["H28–H(l) 2.37", "C11–H(l) 2.69", "Ru1–H(l) 2.83"], "structure_Å": "Ru1 0.00 0.00 3.20; C2 -0.12 -3.17 3.64; H3 -0.13 -4.13 3.09; H4 0.55 -3.28 4.51; H5 -1.13 -2.97 4.01; C6 0.34 -2.06 2.74; O7 -0.61 -1.67 1.80; C8 1.69 -2.08 2.11; H9 1.68 -1.36 1.28; C10 3.01 -2.19 2.55; C11 3.49 -2.86 3.80; H12 4.17 -2.17 4.33; H13 4.09 -3.74 3.53; H14 2.68 -3.15 4.48; O15 3.96 -1.71 1.80; C16 -2.25 2.18 3.77; H17 -1.51 2.56 4.49; H18 -2.81 3.04 3.33; H19 -2.97 1.55 4.30; C20 -1.63 1.42 2.62; O21 -2.57 0.93 1.79; C22 -0.37 1.83 1.97; H23 -0.29 1.13 1.09; C24 0.97 1.77 2.64; C25 1.45 2.84 3.58; H26 2.32 2.49 4.15; H27 1.77 3.72 2.99; H28 0.67 3.14 4.29; O29 1.94 1.29 1.80; C30 -0.47 0.10 4.96; O31 -0.90 0.20 6.05; C32 2.11 -0.20 4.65; O33 2.31 0.13 5.74; Al(s) -0.47 -1.35 -0.03; Al(s) 1.72 -3.37 -0.07; Al(s) 3.90 -1.33 -0.02; Al(s) -2.56 0.82 -0.02; Al(s) -0.41 2.92 -0.03; Al(s) 1.82 0.89 0.01; H(l) -0.96 4.62 3.42; H(l) 2.17 -5.16 3.36; H(l) -2.62 -1.01 3.56"}}, "notes": ["The two faces' tops are bound in unlike ways, so their difference includes a change of path."], "doubts": ["The barrier to getting through the layer from the gas has no estimate here, and may be what limits this step.", "Some of these results are doubtful; see the notes after them."], "notes_on_the_results": {"doubts": ["In rev-vdW-DF2 1 of 6 starts of Ru(acac)2(CO)2* didn't stay as they were. The lowest of those bonded to a spectator, or changed or pushed off one, 0.05 eV above the given state."]}, "run_times": ["a search for a fragment's layers with the learned potential PET-MAD (266 atoms): 10,473 s on 16 vCPUs (AMD EPYC).", "anneals by molecular dynamics, and relaxations with a learned potential, and not DFT (168 atoms): 122 s on one shared H100.", "relaxations with a learned potential, and not DFT (168 atoms): 2 s on one shared H100.", "rev-vdW-DF2 relaxation of a slab in our DFT code, 4 runs (168 atoms): 309 to 444 s each on 16 vCPUs (AMD EPYC).", "rev-vdW-DF2 single point on a slab in our DFT code, with a search for lower electronic states, 2 runs (168 atoms): 72 to 954 s each on 16 vCPUs (AMD EPYC).", "a search for a fragment's poses with the learned potential PET-MAD (159 atoms): 1,944 s on 16 vCPUs (AMD EPYC).", "a search for a step's saddles with the learned potential PET-MAD, 3 runs (159 to 201 atoms): 1,647 to 8,734 s each on 16 vCPUs (AMD EPYC).", "a search for a fragment's poses among spectators with the learned potential PET-MAD (201 atoms): 1,079 s on 16 vCPUs (AMD EPYC).", "rev-vdW-DF2 search for a saddle and its ends in our DFT code, with the learned potential PET-MAD choosing the steps, 3 runs (201 atoms): 1,344 to 16,113 s each on 16 vCPUs (AMD EPYC, Intel Xeon).", "r²SCAN+rVV10 single point on a slab in our DFT code, with a search for lower electronic states (168 atoms): 415 s on 16 vCPUs (AMD EPYC).", "optB88-vdW single point on a slab in our DFT code, with a search for lower electronic states (168 atoms): 159 s on 16 vCPUs (AMD EPYC).", "RPBE single point on a slab in our DFT code, with a search for lower electronic states (168 atoms): 119 s on 16 vCPUs (AMD EPYC).", "a run of our DFT code that needed more memory (201 atoms): 3,972 s on 16 vCPUs (Intel Xeon).", "rev-vdW-DF2 search for a saddle and its ends in our DFT code, with the learned potential PET-MAD choosing the steps (201 atoms): 4,205 s on 32 vCPUs (Intel Xeon).", "rev-vdW-DF2 single point on a slab in our DFT code, with a search for lower electronic states (201 atoms): 248 s on 32 vCPUs (AMD EPYC).", "r²SCAN+rVV10 single point on a slab in our DFT code, with a search for lower electronic states (201 atoms): 155 s on 32 vCPUs (AMD EPYC).", "optB88-vdW single point on a slab in our DFT code, with a search for lower electronic states (201 atoms): 59 s on 32 vCPUs (AMD EPYC).", "RPBE single point on a slab in our DFT code, with a search for lower electronic states (201 atoms): 49 s on 32 vCPUs (AMD EPYC).", "rev-vdW-DF2 force constants of an adsorbate by finite differences in our DFT code, 6 runs (201 atoms): 1,191 to 4,588 s each on 16 vCPUs (AMD EPYC, Intel Xeon)."]}